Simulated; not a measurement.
{"formula": "CuWO4", "space_group": "P-1", "property": "relaxed structure and ground state", "method": {"name": "LAK", "program": "VASP 6.6.1", "in_general": "The crystal is relaxed with density functional theory in VASP, a plane-wave PAW code, using LAK, a meta-GGA functional, with spin. DFT starts from a learned potential's guess (PET-MAD or PET-OMat) where that lies near the starting structure, and from the starting structure too where the guess goes far. A few collinear magnetic orders are tried wherever a moment survives, and the relaxation keeps the starting symmetry unless such an order lowers it. All this is at 0 K, for perfectly ordered crystals, without zero-point energy, spin–orbit coupling, a Hubbard U or long-range dispersion forces. VASP gives the energies, forces and stresses, and our own optimiser moves the atoms and the cell, with the stress corrected for the finite cutoff."}, "caution": "Some of these results are doubtful; see the notes after them.", "structure": {"cell": {"a": 4.777, "b": 4.915, "c": 5.957, "alpha": 88.06, "beta": 81.23, "gamma": 86.85}, "sites": [["Cu", "2i", 0.0067, 0.2467, 0.3429], ["W", "2i", 0.4739, 0.2565, 0.8269], ["O", "2i", 0.2339, 0.9012, 0.3787], ["O", "2i", 0.2521, 0.4294, 0.6497], ["O", "2i", 0.2847, 0.9528, 0.9103], ["O", "2i", 0.2879, 0.4293, 0.1199]], "relaxed_in": "LAK", "starting_structure": "a measured one from the Crystallography Open Database", "before_relaxation": {"space_group": "P-1", "cell": {"a": 4.71, "b": 4.885, "c": 5.845, "alpha": 88.35, "beta": 82.8, "gamma": 87.49}, "sites": [["Cu", "2i", 0.0065, 0.2445, 0.3392], ["W", "2i", 0.4775, 0.2553, 0.8271], ["O", "2i", 0.2365, 0.9015, 0.3802], ["O", "2i", 0.2527, 0.4255, 0.6433], ["O", "2i", 0.2825, 0.9465, 0.909], ["O", "2i", 0.2845, 0.4271, 0.1222]]}}, "values": {"volume_Å3_per_atom": 11.5, "density_g_per_cm3": 7.5, "formation_energy_eV_per_atom": -1.931, "band_gap_eV": 1.59, "least_direct_gap_eV": 1.66, "magnetic_order": "antiferromagnetic", "net_spin_moment_μB_per_formula_unit": 0.0, "largest_atomic_spin_moment_μB": 0.72}, "measured": ["Measured at an unlisted temperature: a = 4.710 Å, b = 4.885 Å, c = 5.845 Å, α = 88.35°, β = 82.80° and γ = 87.49° (Schofield et al., Acta Crystallographica B, 1997; COD 2101692). The relaxed volume is 3.5% larger. In the measured cell, the relaxed fractional coordinates put every atom within 0.05 Å of its measured place."], "notes_on_the_results": {"notes": ["Relaxed CuWO₄: space group P-1, 12 atoms in the primitive cell, 11.50 Å³ per atom, 7.50 g/cm³", "Neighbours: Cu has 6 O (4 at 1.96 to 2.01 and 2 at 2.46 to 2.53 Å) [CuO₆ octahedron, uneven bonds, angles 80 to 101°]. W has 6 O at 1.77 to 2.27 Å [WO₆ octahedron, uneven bonds, angles 73 to 103°]. O1 has 1 W at 1.86 Å and 2 Cu at 1.99 and 2.01 Å. O2 has 1 W at 1.77 Å and 2 Cu at 1.96 and 2.53 Å. O3 has 2 W at 1.80 and 2.27 Å and 1 Cu at 2.46 Å. O4 has 1 Cu at 1.97 Å and 2 W at 2.03 Å. The shortest Cu–Cu distance is 3.01 Å, W–W 3.23 Å and Cu–W 3.47 Å.", "Formation energy: −1.931 eV per atom, from fcc Cu (space group Fm-3m), bcc W (space group Im-3m) and O₂ molecules.", "Magnetism: antiferromagnetic, with no net moment. Spins are opposed in all of the Cu–Cu pairs at 3.01 Å and in none at 3.16 Å. The spins form alternating (1 −1 2) layers, 2.3 Å apart. The moments within atomic spheres, whose radii are about 0.4 of each atom's shortest bond and so grow with it, are Cu ±0.72, O2 ±0.04, O4 ±0.05 μB.", "This is the lowest state found from 17 collinear starts. On the structure relaxed from parallel spins, rougher runs with fewer k-points give the states these energies in meV per Cu, by the share of Cu–Cu pairs that are opposed: none at 3.00 Å, none at 3.16 Å, none at 4.73 Å and all at 4.77 Å, −11.6; none at 3.00 Å, all at 3.16 Å, all at 4.73 Å and none at 4.77 Å, −11.6; this order (all at 3.00 Å, none at 3.16 Å, none at 4.73 Å and all at 4.77 Å), −11.0; all at 3.00 Å, all at 3.16 Å, all at 4.73 Å and none at 4.77 Å, −8.2; parallel, 0. With each relaxed and with the full k-points, this state lies 10.8 meV per Cu below parallel spins. The order that is lowest in the list has no final run to set against this one, so the pattern of the opposed spins is in doubt. The list leaves out further states, from −7.3 up.", "Band gap (LAK): 1.59 eV, indirect. The least direct gap is 1.66 eV. That is in the zone of the magnetic cell, which is twice as large as the crystal's primitive cell and folds its bands."], "on_the_method": {"caveats": ["The order that is lowest in the list has no final run to set against this one, so the pattern of the opposed spins is in doubt."]}}, "run_times": {"this_calculation": ["VASP, LAK single point, 17 runs (light settings): from 80 s (12 atoms, 36 k-points) to 20 min (12 atoms, 40 k-points, spin-polarised) on 4 vCPUs (Intel Xeon), summing to 2.5 h.", "VASP, LAK single point, 9 runs (spin-polarised): from 4.0 min (12 atoms, 160 k-points) to 16 min (24 atoms, 84 k-points) on 16 vCPUs, summing to 57 min.", "The learned potential PET-OMat, finite-difference Hessian to precondition DFT's relaxation, 2 runs: 11 s (12 atoms) and 13 s (24 atoms) on 4 vCPUs (AMD EPYC).", "VASP, LAK relaxation, 2 runs (spin-polarised): 8.2 min (12 atoms, 40 k-points, 6 steps) and 28 min (24 atoms, 3×3×3 k-mesh, 5 steps) on 16 vCPUs.", "VASP, LAK single point with band energies (24 atoms, 84 k-points, bands at 194 k-points, spin-polarised): 48 min on 32 vCPUs (AMD EPYC).", "Together these used 61 vCPU-hours."]}}